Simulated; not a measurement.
{"fragment": "MoO2Br2", "formula": "MoO2Br2", "covered_by": "O*, 16 in the cell, or 11.8 a nm²", "face": "Mo₃Si(110)", "about": "Part of a network of reactions for the thermal atomic layer deposition of Mo3Si on itself. The slab was cut from the crystal at rev-vdW-DF2's lattice (a = 4.891 Å), and is 6.7 Å thick, with its lowest 44% of atoms held and Si outermost. In rev-vdW-DF2 it had the lowest surface energy of 15 endings of 5 low-index faces that aren't polar, each in its smallest cell, at chemical potentials midway between those of the film's equilibria with its two neighbouring solids. In rev-vdW-DF2's tests of this slab with Cl, CO and an adatom, a finer k-mesh than the energies' moved an energy of adsorption by up to 0.008 eV (0.5%), a wider cell (where the site was the same) by 0.005 eV (0.3%), and more held layers by 0.05 eV (3.1%), where the percentages are of those energies' mean size.", "method": "Plane-wave PAW DFT in our DFT code. rev-vdW-DF2 made the structures and vibrations, from starts that learned potentials proposed, and r²SCAN+rVV10, optB88-vdW and RPBE are single points on those structures. optB88-vdW is close kin to rev-vdW-DF2, so their agreement shows little. RPBE has no dispersion, so it binds large fragments too weakly, to the slab and to each other. A star marks what is adsorbed. Energies are electronic, with no zero-point energy unless they say so. PET-MAD ran with D3 dispersion. The slab is Mo48Si24, with its lowest 32 atoms held, in a cell of 1.35 nm² by 25 Å, with a dipole correction. Its k-mesh is 2×2 shifted for structures and 3×3 shifted for energies, which are extrapolated from a Gaussian smearing of 0.2 eV. Each energy had a search for lower electronic states. rev-vdW-DF2's also tested for a magnet, and the other methods have spin only where it found one. In a bond or a structure the slab's atoms are marked (s) and the layer's (l), and z is from the slab's highest atom under the layer alone. Atoms count as bonded within 1.22 times the sum of their covalent radii plus 0.1 Å, and hollows of different stacking aren't told apart. Wavenumbers are with the slab held still, so by the reduced mass the stretch of a bond to one of its atoms is too low, by up to about half where that atom is much the lighter. The layer is held still too, so the stretch of a heavy atom's bond to one of its light atoms can be several times too low. The layer's copies are spectators, and whatever the equation names is added to them. Every structure has that same count, which stay whole on the slab but are arranged anew, and its energy is taken against the layer alone, as its own search arranged it, which needn't be the lowest way. What is added can squeeze the spectators into the rest of a small cell, which can cost more than on a wide face at this coverage. Only a metal atom that is added, bare or in a complex, may bond to spectators, and not if one of its ligands is their like. Any other bond to one counts as another species, and so as another step. Whether such a layer would form, or last at a process's temperature, isn't tested here.", "the_layer_alone_in_rev-vdW-DF2": {"copies_by_their_bonds": {"O to 2 Mo and 1 Si": 14, "O to 2 Si": 2}, "it_rebuilds_the_face": "It moves atoms of the slab by up to about 1.1 Å."}, "known_errors": ["Against 9 binding energies of H, O and small molecules on Ru, Rh and Ir, derived from measurements, the mean absolute error was 0.33 eV (29% of the mean size) in rev-vdW-DF2, 0.49 (43%) in r²SCAN+rVV10, 0.33 (29%) in optB88-vdW and 0.29 (25%) in RPBE. In rev-vdW-DF2, all of them were too strong. RPBE's error is mostly that of NH₃ and two alkanes, which it binds too weakly or not at all. In rev-vdW-DF2, 7 differences between them of over 0.2 eV (0.61 on average) were 25% off, and 100% had the right sign. So rev-vdW-DF2 missed our pass mark (0.2 eV and 25%, with differences under 50% off and 85% right in sign). Trends between faces are barely tested. No measured case had a halogen, a precursor or a large ligand, or was on Mo or a compound.", "In all 26 whole reactions that were checked against tabulated enthalpies (of metal halides, carbonyls and RuO₄), all four methods put the way from the gaseous precursor to the film too far uphill, by a mean 1.6 to 1.9 eV a molecule (47% to 57% of the mean size). Their spread doesn't show this error, and how it's shared among the steps is unknown.", "That check is of clean faces. Among spectators only two values were checked, water's binding among O on Ru and CO's barrier to burning among O on Rh (with 0.44 of a layer, against the measured 0.5), and the mean absolute error was 0.18 eV (20% of the mean size) in rev-vdW-DF2, 0.33 (37%) in r²SCAN+rVV10, 0.18 (21%) in optB88-vdW and 0.27 (30%) in RPBE. These are too few for a pass.", "A lower arrangement may exist. A fragment that is no step's reactant has seldom had such a start.", "Of 161 random states and tops on covered faces, a search twice as long from another seed found one lower by over 0.1 eV for 29 (18%), by 1.12 eV at most, and only a higher one for 25. It found one for 1 of the 2 that had none.", "In 14 random cases with no spin in the narrower cells, VASP's r²SCAN+rVV10 gave the saddles' heights over their two ends within 0.008 eV of this program's on average (1.0% of their mean size), and 0.04 eV at worst."], "search": "The learned potential PET-MAD relaxed 112 starts, and then 64 changes to the lowest. The starts brought the free molecule down onto the layer or into a hole in it, or took its poses from the clean face, so a lower form may lie behind a barrier. Some were set aside, as it bonded to a spectator (36 starts); it broke up (4 starts); one of the slab's atoms left its site (1 start). Another learned potential relaxed the lowest again. DFT relaxed 6 of the proposed structures. The given state is from one that was taken from the path of a step.", "reaction": "MoO2Br2(g) → MoO2Br2*", "its_energy_eV": {"covered": {"rev-vdW-DF2": -2.17, "r²SCAN+rVV10": -2.86, "optB88-vdW": -2.3, "RPBE": 0.11, "range": "2.97 eV, 160% of their mean size (0.69 eV without RPBE)", "signs": "differ, but only by RPBE's"}, "clean": {"rev-vdW-DF2": -3.38, "r²SCAN+rVV10": -3.62, "optB88-vdW": -3.34, "RPBE": -1.33}}, "rise_from_the_clean_face_eV": {"rev-vdW-DF2": 1.21, "r²SCAN+rVV10": 0.76, "optB88-vdW": 1.05, "RPBE": 1.44, "range": "0.68 eV, 61% of their mean size (0.45 eV without RPBE)", "signs": "agree"}, "in_rev-vdW-DF2": {"bonded": "Mo to 2 Mo and 2 Si; Br to 1 Mo; O to 1 Si; O to 1 Mo and 1 Si", "bonded_on_the_clean_face": "Mo to 3 Mo and 3 Si; Br to 1 Mo (×2); O to 1 Mo and 1 Si (×2)", "bonds_to_the_slab_Å": {"Mo1–Si(s)": [2.44, 2.74], "Mo1–Mo(s)": [2.75, 3.05], "Br3–Mo(s)": [2.95], "O4–Si(s)": [1.67], "O5–Si(s)": [1.67], "O5–Mo(s)": [2.18]}, "own_bonds_Å": {"Mo1–Br2": 2.43, "Mo1–Br3": 2.56, "Mo1–O4": 1.9, "Mo1–O5": 2.06}, "bader_charge_e": -1.89, "bader_charges_e": {"Mo1": 1.41, "Br2": -0.36, "Br3": -0.38, "O4": -1.22, "O5": -1.35}, "work_function_eV": {"the_layer_alone": 5.89, "with_it": 5.9}, "to_the_nearest_spectators_Å": ["O5–O(l) 2.67", "O5–O(l) 2.69", "O4–O(l) 2.89"], "structure_Å": "Mo1 0.00 0.00 1.23; Br2 1.95 -0.09 2.69; Br3 -0.28 2.50 1.68; O4 -1.84 -0.20 1.63; O5 0.36 -1.97 0.74; Mo(s) -0.29 -1.24 -1.20; Mo(s) -1.15 1.70 -1.02; Si(s) -2.48 -0.14 0.09; Si(s) 1.23 0.91 -0.67; Si(s) 0.11 -3.50 0.13; O(l) -1.08 -4.20 1.08; O(l) 1.58 -4.21 -0.14; O(l) -4.12 -0.09 -0.15"}, "doubts": ["Some of these results are doubtful; see the notes after them."], "notes_on_the_results": {"doubts": ["MoO2Br2*, with the layer, moves an atom of the slab by about 1.35 Å, so it doesn't simply lie on the face as that was cut.", "On PET-MAD 17 of 112 starts of MoO2Br2* on the clean face broke up, so it may split as it lands. Its state is only the lowest that stayed whole."]}, "run_times": ["a search for a fragment's layers with the learned potential PET-MAD (104 atoms): 3,660 s on 16 vCPUs (AMD EPYC).", "anneals by molecular dynamics, and relaxations with a learned potential, and not DFT (88 atoms): 90 s on one shared H100.", "relaxations with a learned potential, and not DFT, 2 runs (88 to 93 atoms): 2 s each on one shared H100.", "rev-vdW-DF2 relaxation of a slab in our DFT code, 11 runs (88 to 93 atoms): 62 to 476 s each on 16 vCPUs (AMD EPYC, Intel Xeon).", "rev-vdW-DF2 single point on a slab in our DFT code, with a search for lower electronic states, 4 runs (88 to 93 atoms): 37 to 801 s each on 16 vCPUs (AMD EPYC, Intel Xeon).", "a search for a fragment's poses with the learned potential PET-MAD (77 atoms): 1,383 s on 16 vCPUs (AMD EPYC).", "a search for a fragment's poses among spectators with the learned potential PET-MAD (93 atoms): 1,317 s on 16 vCPUs (AMD EPYC).", "r²SCAN+rVV10 single point on a slab in our DFT code, with a search for lower electronic states, 2 runs (88 to 93 atoms): 315 to 389 s each on 16 vCPUs (Intel Xeon).", "optB88-vdW single point on a slab in our DFT code, with a search for lower electronic states, 2 runs (88 to 93 atoms): 67 to 68 s each on 16 vCPUs (AMD EPYC, Intel Xeon).", "RPBE single point on a slab in our DFT code, with a search for lower electronic states, 2 runs (88 to 93 atoms): 41 to 70 s each on 16 vCPUs (AMD EPYC).", "rev-vdW-DF2 force constants of an adsorbate by finite differences in our DFT code (93 atoms): 454 s on 16 vCPUs (AMD EPYC)."]}